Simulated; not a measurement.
{"formula": "K3Sn(CO3)(PO4)", "space_group": "P2_1/m", "property": "Bader charges", "method": {"name": "r²SCAN, with Bader's analysis of the density", "program": "our DFT code", "known_error": "In our tests on over 100 crystals, our DFT code's and VASP's mean charges of an element differed by 0.01 e in the median, and by about 0.3 e at most, in perchlorates, where our DFT code's match a calculation with all the electrons."}, "notes": ["Sites are numbered by element in the order of the structure's list, and are given only where an element's atoms differ by 0.05 e or more.", "A Bader charge is not an oxidation state: in a salt it's usually smaller, and in an alloy it also counts how the atoms share the space.", "Our own script averages the atoms' charges, and gives any maximum of the density on a bond between two like atoms of a non-metal or metalloid to those atoms.", "The values leave out spin–orbit coupling.", "The remaining notes are on the crystal's structure and ground state.", "The gap in r²SCAN is typically 20 to 30% too narrow, by our tests."], "structure": {"cell": {"a": 6.215, "b": 7.03, "c": 9.838, "beta": 95.31}, "sites": [["K", "2e", 0.223, 0.25, 0.4196], ["K", "4f", 0.2941, 0.0044, 0.7642], ["Sn", "2e", 0.8192, 0.25, 0.8711], ["C", "2e", 0.7568, 0.25, 0.5751], ["P", "2e", 0.2044, 0.25, 0.105], ["O", "2e", 0.1527, 0.25, 0.9456], ["O", "2e", 0.446, 0.25, 0.1409], ["O", "2e", 0.5686, 0.25, 0.619], ["O", "2e", 0.7855, 0.25, 0.4489], ["O", "2e", 0.929, 0.25, 0.6652], ["O", "4f", 0.0987, 0.0734, 0.1661]], "relaxed_in": "r²SCAN", "starting_structure": "a calculated one from the Alexandria database"}, "values": {"mean_charges_e": {"K": 0.88, "Sn": 1.43, "C": 2.31, "P": 3.85, "O": -1.46}, "charges_of_unlike_sites_e": {"O1": -1.53, "O2": -1.6, "O3": -1.34, "O4": -1.34, "O5": -1.29, "O6": -1.56}, "mean_basin_volumes_Å3": {"K": 20.6, "Sn": 25.1, "C": 3.6, "P": 2.8, "O": 17.2}}, "ground_state": {"method": "r²SCAN", "program": "our DFT code", "energy_above_hull_meV_per_atom": 48, "magnetic_order": "none"}, "run_times": {"this_property": ["Our DFT code, r²SCAN single point with Bader charges (26 atoms, 90 k-points): 20 s on 16 vCPUs (Intel Xeon)."]}}